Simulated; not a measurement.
{"formula": "MgNiCl4", "space_group": "Imma", "property": "relaxed structure and formation energy", "method": {"name": "r²SCAN+U (U = 2.4 eV on Ni)", "program": "dft", "known_error": "On oxides and halides with a U in our tests, it missed measured formation enthalpies by 0.03 eV per atom and volumes by 1% on average. Its competing phases and elements may have used any of our builds. Put on one zero, their energies agreed within 0.13 meV per atom in nine of ten, but about one magnetic run in fifty ended in another state."}, "notes": ["A learned potential took the relaxation's first steps, and DFT finished it. No distortion of lower symmetry was looked for, except any that an order of spins or orbitals brings, so the crystal may be unstable against one.", "The hull is built from a list of measured and predicted phases of these elements, in the same method. Most of those were relaxed by a learned potential and then loosely by DFT, which in a few left the potential's cell as it was.", "The energies of the metals with a U, and of O₂, F₂ and Cl₂, each have a shift that is fitted to measured formation enthalpies.", "A label such as Cl1 counts that element's sites, in the structure's order.", "The formation energy is relative to hcp Mg, Ni's fitted energy and Cl₂'s fitted energy.", "Our list of phases has no other structure of this formula, so none was compared.", "Its gap is called direct or indirect in the zone of the magnetic cell, which is twice as large as the crystal's primitive cell and folds its bands.", "In our tests on five chlorides and bromides, the gap in r²SCAN with a U was up to 1.5 eV too narrow.", "r²SCAN+U can choose the wrong magnetic order, or give one to a crystal that really has none."], "structure": {"cell": {"a": 7.053, "b": 7.267, "c": 10.096}, "sites": [["Mg", "4a", 0, 0, 0], ["Ni", "4c", 0.25, 0.25, 0.25], ["Cl", "8h", 0, 0.0208, 0.247], ["Cl", "8i", 0.2428, 0.25, 0.0095]], "relaxed_in": "r²SCAN+U (U = 2.4 eV on Ni)", "before_relaxation": {"source": "a calculated one from the Alexandria database", "space_group": "Imma", "cell": {"a": 7.091, "b": 7.341, "c": 10.101}, "sites": [["Mg", "4a", 0, 0, 0], ["Ni", "4c", 0.25, 0.25, 0.25], ["Cl", "8h", 0, 0.0267, 0.2477], ["Cl", "8i", 0.242, 0.25, 0.0103]]}}, "values": {"formation_energy_eV_per_atom": -1.588, "energy_above_hull_meV_per_atom": 8, "band_gap_eV": 3.37, "gap_is_direct": false, "least_direct_gap_eV": 3.46, "density_g_per_cm3": 2.89, "volume_Å3_per_atom": 21.56, "magnetic_order": "antiferromagnetic", "kind_of_order_is_decided_in_this_method": true, "net_moment_μB_per_formula_unit": 0.0, "dimensions_of_bonding": 3, "is_polar": false, "nearest_neighbours_Å": {"Ni–Cl": 2.43, "Mg–Cl": 2.5}, "neighbours": {"Mg": "6 Cl at 2.50 Å [MgCl₆ octahedron, angles 85 to 95°]", "Ni": "6 Cl at 2.43 Å [NiCl₆ octahedron, angles 87 to 93°]", "Cl1": "2 Ni at 2.43 Å and 1 Mg at 2.50 Å", "Cl2": "1 Ni at 2.43 Å and 2 Mg at 2.50 Å"}, "shortest_distances_of_other_pairs_Å": {"Ni–Ni": 3.53, "Mg–Ni": 3.57, "Mg–Mg": 3.63}, "lowest_mixture_of_other_formulas": [{"formula": "MgCl2", "space_group": "R-3m", "share_of_atoms": 0.5, "formation_energy_eV_per_atom": -2.148, "structure_is_from": "the Materials Project"}, {"formula": "NiCl2", "space_group": "R-3m", "share_of_atoms": 0.5, "formation_energy_eV_per_atom": -1.044, "structure_is_from": "the Materials Project"}], "energy_above_that_mixture_meV_per_atom": 8}, "notes_on_the_results": {"notes": ["Through its 6 Cl, Mg shares edges with 2 Mg and 4 Ni. Through its 6 Cl, Ni shares edges with 4 Mg and 2 Ni.", "Occupations of the d shells' natural orbitals, out of 1 for each spin, with U = 2.4 eV on Ni: Ni, majority 1.00 × 5 and minority 1.00 × 3, 0.17 × 2."]}, "run_times": {"relaxation_and_ground_state": ["The learned potential PET-OMat, first guess at the structure, which DFT may not use (12 atoms): 8 s on 4 vCPUs (Intel Xeon).", "r²SCAN+U single point, 12 runs: from 4 s (12 atoms, 3×3×3 k-mesh, light settings) to 27 s (24 atoms, 16 k-points, spin-polarised, light settings) on 4 vCPUs, summing to 2.4 min.", "r²SCAN+U single point (24 atoms, 72 k-points, spin-polarised): 14 s on 16 vCPUs (Intel Xeon).", "r²SCAN+U relaxation (12 atoms, 48 k-points, spin-polarised, 5 steps): 10 s on 16 vCPUs (Intel Xeon).", "r²SCAN+U single point with band energies, 3 runs (24 atoms, 72 k-points, spin-polarised): from 24 s (bands at 17 k-points) to 46 s (bands at 43 k-points) on 16 vCPUs (Intel Xeon), summing to 96 s.", "Together these used 42 vCPU-minutes."]}}